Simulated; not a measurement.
{"formula": "HfCoNi2", "space_group": "P4/mmm", "property": "electric field gradients and quadrupole couplings", "method": {"name": "r²SCAN", "program": "our DFT code", "known_error": "In our tests on 74 crystals, none a known magnet or with a U, 83 quadrupole couplings lay typically 10% from the measured ones, but small ones can be far off, and in four salts with nearly degenerate d orbitals Fe's Mössbauer splittings were mostly 1.6 to 3 times too large."}, "notes": ["The gradients are for atoms at rest. Vzz is the tensor's principal value of largest size. A coupling is the size of eQVzz/h, for the isotope's tabulated quadrupole moment Q (Stone, IAEA, INDC(NDS)-0833, 2021).", "Spin–orbit coupling is left out, which can move the gradients at and beside Hf. In our tests it moved some heavy elements' by next to nothing, and Bi's in Bi₂Se₃ by over half.", "The gradient at Ni is less sure than the known error says. In our repeats of gradients over 0.3 × 10²¹ V/m² that passed our other checks, our DFT code's and VASP's sizes differed by over a quarter at 17 of 48 sites of Ni and 12 of 44 of Ir, against 4% of all others.", "The gradients are those of the magnetic state, whose order, uneven filling of the orbitals or slight distortion can give a site a gradient or an asymmetry that the structure's symmetry forbids. Where it makes a site's atoms differ, the largest is given. An NQR line leaves out the hyperfine field of that order, which would split it.", "The remaining notes are on the crystal's structure and ground state.", "r²SCAN puts the magnetic metals Cr, Fe and Co too low in energy beside many of their compounds, so one that has been made can seem unstable, most of all where that element is among its competing phases.", "r²SCAN can give a metal moments that are too large, or that the real one lacks, and can choose the wrong order."], "caution": "Some of these results are doubtful; see the notes after them.", "values": {"sites": {"Hf": {"Vzz_1e21_V_per_m2": -0.66, "asymmetry": 0.0, "isotope": "177Hf", "quadrupole_coupling_size_MHz": 53.5, "highest_NQR_line_MHz": 11.5}, "Co": {"Vzz_1e21_V_per_m2": -0.71, "asymmetry": 0.0, "Vzz_axis": "along c", "isotope": "59Co", "quadrupole_coupling_size_MHz": 7.24, "highest_NQR_line_MHz": 1.55}, "Ni": {"Vzz_1e21_V_per_m2": 1.53, "asymmetry": 0.8, "isotope": "61Ni", "quadrupole_coupling_size_MHz": 6.01, "highest_NQR_line_MHz": 3.31}}}, "structure": {"cell": {"a": 3.655, "c": 3.766}, "sites": [["Hf", "1a", 0, 0, 0], ["Co", "1c", 0.5, 0.5, 0], ["Ni", "2e", 0, 0.5, 0.5]], "relaxed_in": "r²SCAN", "starting_structure": "a calculated one from the Alexandria database"}, "ground_state": {"method": "r²SCAN", "program": "our DFT code", "energy_above_hull_meV_per_atom": 85, "magnetic_order": "ferromagnetic"}, "notes_on_the_results": {"notes": ["By Löwdin's projections, Co's d orbitals hold 7.93 electrons, and dxy + dx²−y² − (dxz + dyz)/2 − dz² is +0.09, with z along the axis of Vzz. These counts move charge from anions to cations, so they compare only between sites with like neighbours, and to about 0.03 electron. A positive imbalance makes Vzz more positive, but uneven p orbitals, which aren't counted, often outweigh it.", "At Hf and Ni, a coarser mesh of k-points may change the gradient by up to a quarter, or by 0.04 × 10²¹ V/m² where it is small.", "Where the asymmetry is near 1, Vzz's sign and axis say little."]}, "run_times": {"this_property": ["Our DFT code, r²SCAN single point with electric field gradients, 2 runs (4 atoms, spin-polarised): 56 s (7,260 k-points) and 2.0 min (19,360 k-points) on 16 vCPUs (AMD EPYC).", "Our DFT code, r²SCAN single point (4 atoms, 3,888 k-points, spin-polarised): 1.8 min on 4 vCPUs (AMD EPYC).", "Together these used 55 vCPU-minutes."]}}